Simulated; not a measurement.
{"formula": "C8H12Cl4N4Sn", "space_group": "P2_1/c", "property": "electric field gradients and quadrupole couplings", "method": {"name": "r²SCAN+rVV10", "program": "dft", "known_error": "In our tests on 74 crystals, 83 quadrupole couplings of various elements lay typically 10% from the measured ones, and within 25% four times in five, though small ones can be far off."}, "notes": ["The gradients are for atoms at rest. Vzz is the tensor's principal value of largest size. A coupling is the size of eQVzz/h, for the isotope's tabulated quadrupole moment Q (Stone, IAEA, INDC(NDS)-0833, 2021). A site's number counts its element's sites in the structure's order.", "Spin–orbit coupling is left out, which can move the gradients at and beside Sn. In our tests it moved some heavy elements' by next to nothing, and Bi's in Bi₂Se₃ by over half.", "Our tests had no ²H, and no ¹⁴N in a molecule. Where water or a CH₃, NH₃ or NH₄ group turns, a measured coupling is an average, and can be far smaller.", "The remaining notes are on the crystal's structure and ground state.", "In a crystal of molecules, the gap in r²SCAN+rVV10 was typically 35 to 45% narrower than by G₀W₀ in our tests."], "caution": "Some of these results are doubtful; see the notes after them.", "values": {"sites": {"Sn": {"Vzz_1e21_V_per_m2": -52.8, "asymmetry": 0.09}, "C1": {"Vzz_1e21_V_per_m2": 1.85, "asymmetry": 0.2}, "C2": {"Vzz_1e21_V_per_m2": 0.81, "asymmetry": 0.49}, "C3": {"Vzz_1e21_V_per_m2": -2.25, "asymmetry": 0.17}, "C4": {"Vzz_1e21_V_per_m2": -2.42, "asymmetry": 0.58}, "N1": {"Vzz_1e21_V_per_m2": -4.68, "asymmetry": 0.85, "isotope": "14N", "quadrupole_coupling_size_MHz": 2.31, "highest_NQR_line_MHz": 2.23}, "N2": {"Vzz_1e21_V_per_m2": -4.57, "asymmetry": 0.5, "isotope": "14N", "quadrupole_coupling_size_MHz": 2.26, "highest_NQR_line_MHz": 1.98}, "H1": {"Vzz_1e21_V_per_m2": 3.17, "asymmetry": 0.16, "isotope": "2H", "quadrupole_coupling_size_MHz": 0.219, "highest_NQR_line_MHz": 0.173}, "H2": {"Vzz_1e21_V_per_m2": 2.9, "asymmetry": 0.02, "isotope": "2H", "quadrupole_coupling_size_MHz": 0.201, "highest_NQR_line_MHz": 0.151}, "H3": {"Vzz_1e21_V_per_m2": 2.95, "asymmetry": 0.01, "isotope": "2H", "quadrupole_coupling_size_MHz": 0.204, "highest_NQR_line_MHz": 0.153}, "H4": {"Vzz_1e21_V_per_m2": 2.95, "asymmetry": 0.1, "isotope": "2H", "quadrupole_coupling_size_MHz": 0.204, "highest_NQR_line_MHz": 0.158}, "H5": {"Vzz_1e21_V_per_m2": 2.81, "asymmetry": 0.03, "isotope": "2H", "quadrupole_coupling_size_MHz": 0.194, "highest_NQR_line_MHz": 0.147}, "H6": {"Vzz_1e21_V_per_m2": 2.85, "asymmetry": 0.1, "isotope": "2H", "quadrupole_coupling_size_MHz": 0.197, "highest_NQR_line_MHz": 0.153}, "Cl1": {"Vzz_1e21_V_per_m2": 9.64, "asymmetry": 0.11, "Vzz_axis": "towards a neighbouring Sn", "isotope": "35Cl", "quadrupole_coupling_size_MHz": 19.0, "highest_NQR_line_MHz": 9.54}, "Cl2": {"Vzz_1e21_V_per_m2": 38.1, "asymmetry": 0.1, "Vzz_axis": "towards a neighbouring C", "isotope": "35Cl", "quadrupole_coupling_size_MHz": 75.2, "highest_NQR_line_MHz": 37.7}}}, "structure": {"cell": {"a": 7.044, "b": 14.189, "c": 7.168, "beta": 111.86}, "sites": [["Sn", "2a", 0, 0, 0], ["C", "4e", 0.0182, 0.2382, 0.9953], ["C", "4e", 0.2723, 0.0233, 0.2562], ["C", "4e", 0.2879, 0.6905, 0.5561], ["C", "4e", 0.2932, 0.7133, 0.0617], ["N", "4e", 0.0908, 0.6607, 0.5201], ["N", "4e", 0.0975, 0.6843, 0.0285], ["H", "4e", 0.0479, 0.6163, 0.0194], ["H", "4e", 0.2518, 0.0865, 0.3326], ["H", "4e", 0.2934, 0.5367, 0.8566], ["H", "4e", 0.4156, 0.6634, 0.0886], ["H", "4e", 0.4022, 0.0301, 0.2096], ["H", "4e", 0.4095, 0.6406, 0.5756], ["Cl", "4e", 0.1978, 0.0211, 0.761], ["Cl", "4e", 0.2711, 0.2426, 0.0397]], "relaxed_in": "r²SCAN+rVV10", "starting_structure": "a measured one from the Crystallography Open Database"}, "ground_state": {"method": "r²SCAN+rVV10", "program": "dft", "energy_above_hull_meV_per_atom": 279, "magnetic_order": "none"}, "notes_on_the_results": {"notes": ["By Löwdin's projections, Cl1's p orbital along the axis of Vzz holds 1.74 electrons, and the two across it 1.94 each on average; Cl2's p orbital along the axis of Vzz holds 1.23 electrons, and the two across it 1.92 each on average. These counts move charge from anions to cations, so they compare only between sites with like neighbours, and to about 0.03 electron. In our tests such counts followed large changes of a gradient, but not always those of about 10%.", "Where the asymmetry is near 1, Vzz's sign and axis say little.", "The remaining notes are on the crystal's structure and ground state.", "Its volume ends 6% smaller than in the measured structure from which it began. The calculation leaves out thermal and zero-point expansion."]}, "run_times": {"this_property": ["r²SCAN+rVV10 single point with electric field gradients (58 atoms, 64 k-points): 17 s on 16 vCPUs (AMD EPYC).", "r²SCAN+rVV10 single point (58 atoms, 64 k-points): 41 s on 16 vCPUs (Intel Xeon).", "Together these used 15 vCPU-minutes."]}}